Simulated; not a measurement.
{"formula": "Mg4Ag3Zn", "space_group": "R-3m", "property": "orbital make-up of the electronic states", "method": {"name": "r²SCAN, with Löwdin's projections of the states", "program": "our DFT code", "known_error": "In our tests on 61 crystals, our DFT code and VASP agreed within 0.05 eV on a centre and 1 point on a share nine times in ten, but another choice of orbitals often changes a share by 10 to 60% of itself, and typically moves a centre by 0.1 eV, or by 0.3 for an early metal's d and 0.7 for a metal's p."}, "notes": ["Our DFT code projects the states on free atoms' orbitals, made orthogonal by Löwdin's method, and our own script averages over energy, so counts and shares are approximate.", "A shell's centre is the mean energy of the middle 80% of its filled states, over all its element's atoms, and its marks are the means around their 10% and 90% points. Its count includes its share of the bonds, so a formally empty shell has one too.", "In our tests against measurement (in arXiv:1505.05245 and arXiv:2007.11150), r²SCAN put the d states of Zn and Cd 1.6 to 3.2 eV too high.", "Energies are from the Fermi level, and states are counted down to −12 eV, or −17 for Zn 3d. A shell may have gaps between its marks, so its centre is a mean and needn't be a level. Weight in a distant band can pull a mark far out, and the centre too.", "Densities of states are of both spins, and are converged to about 5%, except beside narrow peaks and in dips. Those at the Fermi level are averaged over about 0.1 eV, so beside a steep edge they take in its tail."], "caution": "Some of these results are doubtful; see the notes after them.", "structure": {"cell": {"a": 4.657, "c": 22.828}, "sites": [["Mg", "6c", 0, 0, 0.1252], ["Mg", "6c", 0, 0, 0.3753], ["Ag", "3a", 0, 0, 0], ["Ag", "6c", 0, 0, 0.2502], ["Zn", "3b", 0, 0, 0.5]], "relaxed_in": "r²SCAN", "starting_structure": "a calculated one from the Alexandria database"}, "values": {"filled_shells": {"Ag 4d": {"electrons_per_atom": 9.9, "centre_eV": -5.46, "lower_mark_eV": -6.1, "upper_mark_eV": -4.8}, "Zn 3d": {"electrons_per_atom": 10.0, "centre_eV": -7.68, "lower_mark_eV": -7.7, "upper_mark_eV": -7.6}}, "states_at_the_fermi_level_per_eV_per_atom": 0.26, "mean_states_per_eV_per_atom_in_ranges_from_the_fermi_level": {"−1.5 to 0 eV": 0.3, "−0.3 to 0 eV": 0.27, "0 to 0.3 eV": 0.28, "0 to 1.5 eV": 0.26}, "shares_at_the_fermi_level_percent": {"Ag 4d": 3, "the rest": 96}, "states_at_the_fermi_level_per_eV_per_atom_of_its_element": {"Ag 4d": 0.024, "Zn 3d": 0.003}}, "ground_state": {"method": "r²SCAN", "program": "our DFT code", "energy_above_hull_meV_per_atom": 16, "magnetic_order": "none"}, "notes_on_the_results": {"notes": ["Within 1.5 eV of the Fermi level the density of states, per eV and atom and averaged over about 0.1 eV, is highest (0.34) at −1.40 eV. Within 1.5 eV of the Fermi level it is lowest (0.23) at +0.55 eV.", "The rest of the states lies in shells that aren't named, such as most elements' outer s, or in no orbital, as between the atoms. At the Fermi level it is so large that the named shells are a poor description. Most metals' empty p shells aren't projected on, so their neighbours' counts and shares take in part of that weight."]}, "run_times": {"this_property": ["Our DFT code, r²SCAN single point with density of states (8 atoms, 9×9×9 k-mesh, 17×17×17 k-mesh for the density of states): 23 s on 16 vCPUs (AMD EPYC)."]}}